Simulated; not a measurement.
{"material": "amorphous Nb₄₃Si₃₅Ti₂₂ oxide", "family": "optical oxide films and glasses", "design": {"base": "Nb", "second": "Si", "second_percent": 35, "third": "Ti", "third_percent": 22, "fourth": null, "fourth_percent": 0}, "nominal_atomic_percent": {"Nb": 13.37, "O": 68.9, "Si": 10.89, "Ti": 6.84}, "method": "One cell of this glass, which learned potentials quenched from the melt and DFT then relaxed. One cell's values scatter about the glass's. Springs kept the hot anions from pairing. So fast a quench leaves more disorder than a real glass has, and the composition may really crystallise or unmix. VASP then calculated the cells in r²SCAN+rVV10 at one k-point, without spin. A cell counts as relaxed if no force is over 0.15 eV/Å. A learned potential proposes how the ions follow a strain or a field, and directions in which it slides are pinned. That can leave one cell's modulus a fifth too high. The moduli are Voigt's averages, an upper bound. Neighbours are counted within 1.32 times the cation's usual distance to its three nearest anions, and their means are over the cations. The mean bond length averages each kind of bond's median. The formation energy is from the elements' crystals and molecules, whose runs had their own cutoff and k-meshes, with no correction. The electrons' responses are plain r²SCAN's. The spectrum is of independent electrons on a finer mesh, with the empty bands raised by HSE06's shift. Tauc's line is fitted where α is 30,000 to 200,000 per cm, and no gap is given where it ends well below the cells' lowest transitions. The index is at 633 nm, from ε∞ in a finite field, with that spectrum's dispersion.", "check_against_measurements": {"summary": "Against measurements on dense films and bulk glasses of oxides and oxynitrides, this method's mean error, and its root-mean-square error in a change, were: density 1% low and 5% (45 cases); Young's modulus 18% low and 21% (29 cases); index 1% high and 3% (34 cases); dielectric constant κ 3% low and 37% (76 cases); Tauc gap 13% low and 23% (31 cases, and 1 with no value). Over amorphous materials of all sorts, they were 1% high and 2% for 50 bond lengths, and 1% high and 13% for 53 coordination numbers. No formation energy or thermal conductivity was compared.", "properties": {"density": {"bar": "met", "least_change_taken_as_resolved": "12%"}, "Young's modulus": {"bar": "missed, with an error in a change of 21% (23% among films), against a bar of 11% and 64% for predicting no change", "least_change_taken_as_resolved": "26%"}, "refractive index": {"bar": "missed, with an error in a change of 4.1% among films, against a bar of 3.5% and 19% for predicting no change", "least_change_taken_as_resolved": "7%"}, "dielectric constant κ": {"bar": "missed, with an error in a change of 37% (45% among films), against a bar of 15% and 90% for predicting no change", "least_change_taken_as_resolved": "57%"}, "Tauc gap": {"bar": "missed, with an error in a change of 23%, against a bar of 9% and 39% for predicting no change", "least_change_taken_as_resolved": "26%"}, "mean bond length": {"bar": "missed, with an error in a change of 2.7% among films, against a bar of 2% and 22% for predicting no change", "least_change_taken_as_resolved": "4%"}, "mean coordination number": {"bar": "missed, with an error in a change of 13% (15% among films), against a bar of 10% and 69% for predicting no change", "least_change_taken_as_resolved": "17%"}}}, "atoms_in_the_cell": {"Nb": 14, "O": 71, "Si": 11, "Ti": 7}, "density_g_per_cm3": 3.303, "youngs_modulus_gpa": 61.845, "mean_coordination": 4.938, "mean_bond_length_angstrom": 1.849, "formation_energy_ev_per_atom": -2.94, "static_dielectric_constant": 14.929, "refractive_index": 1.919, "tauc_gap_ev": 4.228, "bulk_modulus_gpa": 45.491, "shear_modulus_gpa": 24.283, "electronic_dielectric_constant": 3.515, "hse06_gap_between_levels_at_gamma_ev": 4.082, "failures": [], "structure_from_the_learned_potential": {"cubic_cell_side_angstrom": 11.668, "positions_angstrom": {"Nb": [[8.625, 9.669, 4.61], [10.591, 5.773, 8.669], [10.517, 2.889, 0.133], [0.375, 10.568, 9.087], [5.128, 0.103, 10.486], [1.973, 1.408, 11.483], [4.113, 7.181, 6.3], [11.404, 10.909, 2.726], [4.898, 1.394, 7.51], [4.891, 8.199, 11.616], [6.383, 5.27, 1.169], [7.801, 7.737, 10.35], [6.073, 8.337, 3.423], [10.935, 9.224, 11.644]], "O": [[4.669, 9.728, 10.358], [3.053, 1.997, 7.701], [1.213, 0.37, 1.452], [0.29, 6.252, 9.78], [7.422, 0.364, 1.929], [5.075, 6.324, 0.475], [9.129, 6.8, 9.085], [1.219, 2.385, 5.914], [11.663, 0.427, 8.082], [3.577, 0.21, 11.437], [9.557, 4.258, 8.767], [7.12, 8.917, 0.088], [5.533, 3.787, 2.163], [9.876, 4.462, 11.142], [4.803, 7.337, 4.605], [5.131, 8.703, 1.789], [10.21, 3.347, 2.013], [10.648, 1.971, 10.042], [6.726, 6.513, 2.506], [8.813, 11.397, 8.537], [7.883, 2.333, 9.87], [5.173, 5.905, 7.128], [4.204, 4.609, 9.133], [1.413, 2.566, 3.403], [5.31, 3.277, 7.173], [3.042, 7.694, 8.935], [7.534, 8.111, 4.702], [4.532, 0.308, 5.975], [4.422, 8.856, 7.002], [8.063, 9.054, 8.986], [7.39, 3.615, 0.259], [9.602, 10.393, 1.152], [10.728, 10.699, 10.547], [3.073, 7.981, 11.61], [10.678, 9.5, 8.221], [5.967, 7.509, 10.046], [1.262, 0.258, 10.302], [11.533, 5.96, 6.975], [10.701, 2.908, 4.528], [0.894, 4.79, 4.848], [2.5, 5.485, 10.834], [7.622, 5.909, 11.284], [2.082, 10.102, 8.373], [9.592, 8.007, 11.415], [1.032, 11.384, 3.863], [0.557, 3.005, 8.314], [2.187, 4.521, 7.107], [5.605, 1.617, 0.512], [8.31, 2.263, 3.557], [6.835, 4.702, 8.901], [9.19, 1.514, 0.46], [0.738, 8.774, 10.446], [10.336, 9.696, 3.885], [0.257, 9.418, 1.601], [5.442, 10.02, 4.247], [3.26, 2.141, 1.545], [2.683, 2.793, 10.378], [5.949, 1.042, 3.976], [4.539, 3.926, 11.634], [4.596, 11.251, 8.538], [8.141, 11.46, 4.451], [10.383, 0.828, 2.885], [5.276, 1.663, 9.472], [8.822, 9.699, 6.473], [7.604, 9.471, 2.707], [2.273, 6.811, 6.01], [3.616, 0.114, 3.498], [0.691, 2.748, 0.365], [9.761, 2.044, 7.501], [6.829, 1.174, 7.226], [6.968, 11.497, 11.113]], "Si": [[9.096, 9.884, 8.068], [3.435, 4.236, 10.484], [1.254, 5.546, 6.237], [0.618, 3.189, 4.649], [5.433, 4.585, 8.109], [9.904, 2.364, 3.232], [4.698, 2.801, 1.144], [1.826, 2.936, 7.303], [4.888, 11.558, 4.447], [11.049, 1.905, 8.497], [7.454, 0.903, 3.461]], "Ti": [[7.492, 1.731, 0.001], [7.853, 10.407, 1.073], [2.2, 1.029, 2.869], [1.975, 7.164, 10.271], [8.257, 1.394, 8.258], [8.136, 4.327, 10.166], [3.757, 9.516, 8.616]]}}, "structure_relaxed_by_dft": {"cubic_cell_side_angstrom": 11.57, "positions_angstrom": {"Nb": [[8.382, 9.668, 4.639], [10.365, 5.333, 8.673], [10.444, 2.836, 11.512], [0.436, 10.383, 9.048], [5.203, 0.166, 10.445], [2.011, 1.253, 11.479], [3.76, 7.197, 6.549], [11.193, 10.804, 2.759], [5.078, 1.581, 7.452], [4.908, 8.071, 11.558], [6.381, 5.206, 1.289], [7.807, 7.601, 10.297], [5.805, 8.196, 3.594], [10.895, 9.029, 0.034]], "O": [[4.874, 9.688, 10.291], [3.176, 2.115, 7.473], [1.18, 0.351, 1.518], [0.26, 6.093, 9.528], [7.486, 0.418, 1.869], [5.053, 6.22, 0.546], [8.968, 6.467, 9.049], [1.197, 2.515, 5.786], [0.381, 0.357, 7.962], [3.593, 0.101, 11.331], [9.049, 3.894, 8.433], [7.082, 8.736, 0.178], [5.47, 3.705, 2.181], [9.919, 4.438, 10.627], [4.518, 7.373, 4.736], [4.988, 8.547, 1.846], [10.072, 3.365, 1.789], [10.5, 1.904, 9.683], [6.592, 6.429, 2.645], [8.77, 11.486, 8.512], [7.789, 2.302, 9.919], [5.052, 6.005, 7.152], [4.011, 4.472, 8.984], [1.338, 2.672, 3.266], [5.355, 3.433, 6.989], [2.926, 7.258, 8.491], [7.326, 8.065, 4.763], [4.802, 0.381, 5.995], [4.421, 8.866, 7.001], [8.165, 8.994, 9.047], [7.466, 3.511, 0.415], [9.553, 10.204, 1.224], [10.618, 10.455, 10.472], [3.141, 7.89, 11.167], [10.605, 9.542, 8.055], [5.973, 7.388, 9.97], [1.171, 0.129, 10.353], [11.231, 5.648, 6.958], [10.545, 3.031, 4.368], [0.796, 4.904, 4.704], [2.41, 5.341, 10.762], [7.592, 5.804, 11.33], [2.191, 9.871, 8.531], [9.547, 7.802, 11.394], [0.87, 11.389, 3.943], [0.723, 3.025, 8.24], [2.198, 4.652, 6.902], [5.585, 1.558, 0.486], [8.18, 2.381, 3.425], [6.582, 4.729, 9.002], [9.32, 1.349, 0.318], [0.718, 8.545, 10.352], [10.116, 9.682, 3.947], [0.298, 9.35, 1.666], [5.357, 9.984, 4.261], [3.244, 2.04, 1.557], [2.668, 2.622, 10.32], [5.807, 1.09, 3.73], [4.506, 3.834, 11.513], [4.66, 11.253, 8.466], [7.987, 11.498, 4.464], [10.233, 0.882, 2.807], [5.257, 1.751, 9.402], [8.564, 9.73, 6.505], [7.457, 9.448, 2.767], [1.923, 6.989, 5.97], [3.451, 0.16, 3.713], [0.644, 2.659, 0.238], [10.041, 1.889, 7.141], [7.013, 1.523, 7.285], [6.988, 11.348, 11.063]], "Si": [[9.015, 9.968, 8.056], [3.36, 4.094, 10.395], [1.078, 5.606, 6.141], [0.555, 3.304, 4.522], [5.292, 4.651, 8.038], [9.779, 2.438, 3.078], [4.659, 2.732, 1.145], [1.935, 3.048, 7.132], [4.862, 11.529, 4.444], [11.226, 1.787, 8.244], [7.369, 0.985, 3.391]], "Ti": [[7.557, 1.652, 0.131], [7.79, 10.224, 1.141], [2.063, 1.034, 2.99], [1.929, 6.934, 9.963], [8.544, 1.723, 8.202], [7.936, 4.229, 10.091], [3.951, 9.609, 8.619]]}}, "run_times": ["melt and quench on the learned potential PET-MAD-S 1.6 (with VASP's single points, to correct its pressure), 6 runs (96 to 103 atoms): 3,842 to 9,255 s each on 4 vCPUs (AMD EPYC, Intel Xeon).", "r²SCAN+rVV10 relaxation in VASP, 6 runs (96 to 103 atoms): 464 to 3,316 s each on 16 vCPUs (AMD EPYC, Intel Xeon).", "r²SCAN response to a field in VASP, 4 runs (96 to 103 atoms): 2,751 to 3,922 s each on 16 vCPUs (AMD EPYC, Intel Xeon).", "r²SCAN response to a field in VASP (again, by damped steps, as the Born charges had missed their sum rule), 2 runs (103 atoms): 3,639 to 8,833 s each on 16 vCPUs (AMD EPYC).", "r²SCAN+rVV10 force constants in VASP, 4 runs (96 to 103 atoms): 625 to 1,808 s each on 16 vCPUs (AMD EPYC).", "r²SCAN+rVV10 elastic constants in VASP, 6 runs (96 to 103 atoms): 1,041 to 2,631 s each on 16 vCPUs (AMD EPYC, Intel Xeon).", "HSE06 levels in VASP, 4 runs (96 to 103 atoms): 247 to 541 s each on 16 vCPUs (AMD EPYC).", "r²SCAN optical spectrum in VASP, 4 runs (96 to 103 atoms): 727 to 1,623 s each on 16 vCPUs (AMD EPYC)."]}